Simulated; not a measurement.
{"formula": "Ba3Zn2Al2", "space_group": "Pbcm", "property": "magnetic ground state among collinear orders", "method": {"name": "r²SCAN", "program": "dft", "known_error": "On metals with no moment on V to Ni or in an f shell in our tests, it told rightly whether a magnet has a net moment or is an antiferromagnet in 4 of 7, gave moments to 7 of 18 that have no magnetic order, and made weak magnets' moments several times too large. Its competing phases and elements may have used any of our builds. Put on one zero, their energies agreed within 0.13 meV per atom in nine of ten, but about one magnetic run in fifty ended in another state."}, "notes": ["The moments are spins alone, and a site's is that within a sphere whose radius is about 0.4 of its atom's shortest bond.", "A label such as Al2 counts that element's sites, in the structure's order."], "caution": "Some of these results are doubtful; see the notes after them.", "values": {"magnetic_order": "ferromagnetic", "kind_of_order_is_decided_in_this_method": false, "net_moment_μB_per_formula_unit": 0.28, "magnetisation_T": 0.015, "site_moments_μB": {"Al2": 0.07}, "spin_polarisation_at_fermi_level_percent": -19, "list_of_orders": [{"order": "parallel spins", "energy_meV_per_magnetic_atom": -2.7}, {"order": "no moments", "energy_meV_per_magnetic_atom": 0}]}, "structure": {"cell": {"a": 6.625, "b": 8.969, "c": 14.706}, "sites": [["Ba", "4d", 0.1693, 0.2375, 0.25], ["Ba", "8e", 0.3805, 0.6165, 0.6007], ["Zn", "8e", 0.1042, 0.5325, 0.0872], ["Al", "4c", 0.1106, 0.25, 0], ["Al", "4d", 0.3016, 0.594, 0.25]], "relaxed_in": "r²SCAN", "starting_structure": "a calculated one from the Alexandria database"}, "ground_state": {"method": "r²SCAN", "program": "dft", "energy_above_hull_meV_per_atom": 79}, "notes_on_the_results": {"notes": ["By their coarse meshes of k-points, the list's energies can be several meV off.", "The polarisation is averaged over about 0.1 eV, and is negative since it favours the minority spin.", "The magnetic order is undecided, since the lowest states are too close to rank with confidence. The values are for one of them. DFT often gives a metal weak moments that the real one lacks, so this one's may not be real.", "No state is clearly lower than this one, of those found from seven collinear starts. The list's distances and energies, per magnetic atom, are from rougher runs with fewer k-points, on the structure relaxed from parallel spins. With the full k-points, and relaxed only where that promised a gain, the best other state lies 2.6 meV per magnetic atom higher. Most of the moment lies outside the spheres of the atoms that count as magnetic, so these energies aren't couplings between those atoms' spins. One rougher run, whose opposed spins are slight within the atomic spheres, ended 1.9 meV per magnetic atom above parallel spins, and isn't counted among the other states. The atoms that count as magnetic here are half of the Al."]}}